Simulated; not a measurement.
{"formula": "GdRu4Sn6", "space_group": "I-42m", "property": "Mössbauer parameters", "of": {"nucleus": "119Sn"}, "method": {"name": "r²SCAN", "program": "dft", "known_error": "In our tests its isomer shifts missed 27 measured ones by 0.12 mm/s on average, and its splittings were typically a quarter off, and too large for tin(II)."}, "notes": ["The parameters are for atoms at rest. Velocities are for the γ ray of 23.87 keV. The splitting has the sign of eQVzz, for the excited level's tabulated quadrupole moment Q of −132 mb (Stone, IAEA, INDC(NDS)-0833, 2021). A site's number counts its element's sites in the structure's order.", "The hyperfine field rests on the calculated magnetic order, leaves out its orbital and dipolar parts, and isn't given as a value. At Sb in Pd₂MnSb it was 15% too large (Phys. Rev. C 13, OSTI 7362589).", "The isomer shift is against CaSnO₃ or SnO₂, from the density at the nucleus by a straight line that is fitted to the measured shifts of 27 sites. How well it ranks similar crystals hasn't been tested.", "Spin–orbit coupling is left out, which can move the gradients at and beside Gd and Sn. In our tests it moved some heavy elements' by next to nothing, and Bi's in Bi₂Se₃ by over half.", "The gradients are those of the magnetic state, whose order, uneven filling of the orbitals or slight distortion can give a site a gradient or an asymmetry that the structure's symmetry forbids.", "The remaining notes are on the crystal's structure and ground state.", "r²SCAN can choose the wrong magnetic order in a metal."], "caution": "The crystal's structure or ground state is in some doubt; see the notes after the results.", "structure": {"cell": {"a": 6.876, "c": 9.801}, "sites": [["Gd", "2a", 0, 0, 0], ["Ru", "8i", 0.1737, 0.1737, 0.4224], ["Sn", "4c", 0, 0.5, 0], ["Sn", "8i", 0.175, 0.175, 0.7058]], "relaxed_in": "r²SCAN", "starting_structure": "a calculated one from the Materials Project"}, "values": {"sites": {"Sn1": {"isomer_shift_mm_per_s": 1.8, "quadrupole_splitting_mm_per_s": -2.1, "Vzz_1e21_V_per_m2": 23.1, "asymmetry": 0.78, "Vzz_axis": "along c", "contact_hyperfine_field_T": null}, "Sn2": {"isomer_shift_mm_per_s": 1.91, "quadrupole_splitting_mm_per_s": 2.21, "Vzz_1e21_V_per_m2": -26.7, "asymmetry": 0.04, "Vzz_axis": "towards a neighbouring Ru", "contact_hyperfine_field_T": null}}, "mean_isomer_shift_mm_per_s": 1.87}, "ground_state": {"method": "r²SCAN", "program": "dft", "energy_above_hull_meV_per_atom": 0, "magnetic_order": "antiferromagnetic", "kind_of_order_is_decided_in_this_method": false}, "notes_on_the_results": {"notes": ["At Sn1 the calculation gives a contact hyperfine field of zero.", "At Sn2 the calculation gives a contact hyperfine field of size 3.7 to 4.2 T.", "The remaining notes are on the crystal's structure and ground state.", "The magnetic order is undecided, since the lowest states are too close to rank with confidence."]}, "run_times": {"this_property": ["r²SCAN single point with electric field gradients, 3 runs (22 atoms, spin-polarised): from 4.0 min (192 k-points) to 12 min (392 k-points) on 16 vCPUs (AMD EPYC), summing to 27 min.", "r²SCAN single point (22 atoms, 216 k-points, spin-polarised): 31 min on 16 vCPUs (AMD EPYC).", "Together these used 15 vCPU-hours."]}}